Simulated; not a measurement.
{"formula": "SmOF", "space_group": "R-3m", "property": "point defect", "of": {"defect": "F vacancy"}, "method": {"name": "r²SCAN supercell at one k-point, searched from several starting structures in PBEsol, relaxed in VASP, given its energies by single points in our DFT code, corrected for its size, and set against HSE06's band edges", "program": "VASP 6.6.1 for the supercells' structures, with our DFT code for their energies, our DFT code for the band edges and the permittivity, and pydefect 0.10.1 for the correction", "known_error": "Seven anion vacancies' levels were 0.6 eV from measured ones on average; formation energies were 0.5 eV off for Schottky and Frenkel pairs, nearly all in halides, and a like calculation of neutral oxygen vacancies was 0.8 eV off. All those tests but the oxygen vacancies' had VASP's energies for the supercells, and not our DFT code's. The cells weren't relaxed again in our DFT code, which would usually change the energies only slightly. A capture's relaxation and emission peak are more sensitive to that."}, "notes": ["Charges from +1 to −3 were calculated, in a supercell of 66 atoms whose images lie 10.3 Å apart. There, at one mean-value k-point, away from Γ, VASP relaxed ten defect structures with PBEsol, and then, with r²SCAN, the best at each charge that the defect held. A relaxation stops, often at its first step in the second functional, once it is predicted to gain under 4 meV more in the first or 8 meV in the second, and that gain is counted. One that runs out of steps may have up to 50 meV left. The size correction (after Kumagai and Oba) uses a static permittivity of 11.7 to 12.7 by axis.", "Aligned by the mean electrostatic potential, HSE06's valence-band top lies 0.71 eV below r²SCAN's, and its conduction-band bottom 0.40 eV above r²SCAN's, whose gap is 5.13 eV with the supercell's settings. The 4f electrons of Sm are held in the core, so any band edge, level or trapping that they would bring is left out. Unless it is said below, a deep level stays put while those edges move, so its depth changes by that edge's shift.", "The competing phases have Sm only as trivalent, so a real phase with another valence could raise the defect's least cost.", "The remaining notes are on the crystal's structure and ground state.", "Sm is calculated as trivalent, with its 4f electrons held in the core, so their moment and levels are left out. Its PAW file is pslibrary's, regenerated with an added f projector that was set by agreement with VASP.", "Sm's empty 4f level may really lie below the conduction band, and narrow the gap.", "The gap in r²SCAN is usually too narrow, unless a real 4f level lies inside it."], "caution": "Some of these results are doubtful; see the notes after them.", "structure": {"cell": {"a": 3.898, "c": 19.401}, "sites": [["Sm", "6c", 0, 0, 0.2419], ["O", "6c", 0, 0, 0.1215], ["F", "6c", 0, 0, 0.3697]], "relaxed_in": "r²SCAN", "starting_structure": "a calculated one from the Materials Project"}, "values": {"host_band_gap_eV": 6.24, "stable_charges": [1, 0, -1], "further_charges_may_be_stable": true, "transition_levels": [{"charges": "+1/0", "above_valence_band_eV": 4.75, "below_conduction_band_eV": 1.49}, {"charges": "0/-1", "above_valence_band_eV": 5.47, "below_conduction_band_eV": 0.77}], "formation_energy_with_fermi_level_at_valence_band_top_eV": {"+1": -4.2, "0": 0.55, "-1": 6.02}, "formation_energy_with_fermi_level_in_mid_gap_eV": -1.08, "growth_for_these_energies": {"favours_the_defect": "most", "chemical_potentials_from_elements_at_0_K_eV": {"F": -6.26}, "in_equilibrium_with": ["elemental Sm", "solid Sm₂O₃ from the Materials Project"]}, "opposite_growth": {"chemical_potentials_from_elements_at_0_K_eV": {"F": -3.29}, "in_equilibrium_with": ["O₂ gas at 1000 K and 1 bar", "solid SmF₃ from the Materials Project"], "adds_to_formation_energy_eV": 2.96}, "unpaired_electrons": {"+1": 0, "0": 1, "-1": 0}, "capture_of_a_carrier": {"charge_before": 0, "captures": "hole", "zero_phonon_line_eV": 4.75, "relaxation_energy_eV": null, "mean_phonon_energy_meV": null, "huang_rhys_factor": null, "classical_barrier_to_nonradiative_capture_eV": null, "emission_peak_if_radiative_eV": null, "emission_width_at_300_K_eV": null}}, "ground_state": {"method": "r²SCAN", "program": "our DFT code", "energy_above_hull_meV_per_atom": 0, "magnetic_order_without_4f_moments": "none"}, "notes_on_the_results": {"notes": ["The formation energies and levels are from single points in our DFT code with r²SCAN, at the same k-point, on the structures that VASP relaxed: the perfect cell's and the defect's at charges of +1, 0, −1, −2 and −3. The elements' energies are our DFT code's too, as the chemical potentials are. The structures, the spins, the orbitals that decide which states count and the relaxation that follows a capture are VASP's. So are r²SCAN's own gap and band edges above, and the energy by which the perfect crystal traps a carrier, which therefore compares only roughly with the energies here. Our DFT code holds the 4f electrons of Sm in the core too, with an f projector that was set by agreement with VASP.", "At a charge of +1, its 4 nearest Sm (at first 2.49 Å away) move about 0.1 Å outwards, its 3 nearest F (at first 2.66 Å away) move about 0.25 Å inwards, and its 3 nearest O (at first 2.79 Å away) move about 0.1 Å inwards. At a charge of 0, with one unpaired electron and 66% of the atoms' spin on four Sm, its 4 nearest Sm (at first 2.49 Å away) move by under 0.05 Å on average, its 3 nearest F (at first 2.66 Å away) move about 0.05 Å inwards, and its 3 nearest O (at first 2.79 Å away) move by under 0.05 Å on average. At a charge of −1, its 4 nearest Sm (at first 2.49 Å away) move about 0.1 Å inwards, its 3 nearest F (at first 2.66 Å away) move about 0.05 Å outwards, and its 3 nearest O (at first 2.79 Å away) move about 0.05 Å outwards. At a charge of −2, with one unpaired electron and 63% of the atoms' spin on six Sm, its 4 nearest Sm (at first 2.49 Å away) move about 0.15 Å inwards, its 3 nearest F (at first 2.66 Å away) move about 0.05 Å outwards, and its 3 nearest O (at first 2.79 Å away) move about 0.1 Å outwards. At a charge of −3, its 4 nearest Sm (at first 2.49 Å away) move about 0.15 Å inwards, its 3 nearest F (at first 2.66 Å away) move about 0.05 Å outwards, and its 3 nearest O (at first 2.79 Å away) move about 0.1 Å outwards.", "At a charge of 0 the defect can capture a hole from the valence-band top, which frees 4.75 eV. The energy that the atoms then give to phonons is too sensitive to the small forces that were left on the initial structure, so it isn't given, and nor is what follows from it. Any error in HSE06's gap passes into these energies. The hole is taken from its band's edge, though by this method it first traps itself in this crystal, by 0.76 eV, which would lower the zero-phonon line by as much.", "At a charge of −2 or −3 the defect has more electrons than its kind usually holds. The extra electrons may be trapped on the host's atoms beside it, and no run shows whether they would be lower if trapped far away.", "A charge more negative than −1 would be unusual for this defect, and isn't counted. With the Fermi level at the conduction-band bottom, O on F's site and a distant vacancy of O together may cost less, so there this vacancy may turn into such a pair. Whether a charge more negative than −1 is stable isn't known, since that turns on an energy that this method can't give.", "These numbers aren't settled, and are only for information. With the Fermi level at the valence-band top, the formation energy came out at 11.92 eV at a charge of −2 and 18.02 eV at −3. Counted from the valence-band top, the runs put the level (−1/−2) at 5.91 eV and the level (−2/−3) at 6.09 eV.", "F₂ and O₂ are taken as no richer than at 1000 K and 1 bar, and all else is at 0 K. With the Fermi level less than 4.20 eV above the valence-band top, or less than 0.22 eV below the conduction-band bottom, its energy is below zero, so it would form until it had pushed the Fermi level back.", "HSE06 often makes so wide a gap too narrow, by a few tenths of an eV or, in the widest, by over 2 eV, so levels may lie further from one edge or both than is given, and one just inside the true gap may be missed. The edges' error also passes into the formation energies of charged states, and of those with a shallow or localised carrier."]}, "run_times": {"this_property": ["Our DFT code, r²SCAN single point (6 atoms, 108 k-points): 3 s on 4 vCPUs (Intel Xeon 6975P-C).", "Our DFT code, HSE06 single point with band energies (6 atoms, 64 k-points, bands at 2 k-points): 18 s on 16 vCPUs (Intel Xeon).", "Our DFT code, r²SCAN single point with band energies (6 atoms, 256 k-points, bands at 4 k-points): 9 s on 4 vCPUs (Intel Xeon Platinum 8259CL).", "Our DFT code, r²SCAN DFPT Γ-point phonons, permittivity and Born charges with their ground state (6 atoms, 108 k-points): 70 s on 4 vCPUs (AMD EPYC).", "pydefect, finite-size charge corrections, 13 runs: 2 to 3 s each on 4 vCPUs, summing to 29 s.", "Our DFT code, r²SCAN single point, 6 runs (1 k-point): from 7 s (65 atoms, charged cell) to 17 s (65 atoms, spin-polarised, charged cell) on 16 vCPUs (Intel Xeon), summing to 60 s.", "Its runs, timed or not, include those on the perfect crystal, and any on an element, but not those behind its hull of competing phases."]}}